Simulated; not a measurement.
{"material": "amorphous As₅Te₅₀Se₄₅", "nominal_atomic_percent": {"As": 5.0, "Se": 45.0, "Te": 50.0}, "how_its_cells_were_made": "A learned potential (a NEP) cooled 6 melts of about 100 atoms (starting temperature 1200 K) at 0.7 K/ps, under 0.3 GPa, and another, PET-MAD, annealed them. VASP, in r²SCAN+rVV10 without spin, then relaxed each glass's atoms and volume at 0 K. The melts were cooled under a load, which was chosen to bring six trial glasses near their measured densities. So fast a quench leaves more disorder than a real glass has, and the composition may really crystallise or unmix.", "cell": "Number 1 of 5. One cell's values scatter about the glass's.", "atoms_in_the_cell": {"As": 4, "Se": 44, "Te": 49}, "structure": {"method": "A learned potential's quench, last relaxed in r²SCAN+rVV10 by our DFT code.", "cubic_cell_side_angstrom": 14.738, "positions_angstrom": {"As": [[0.38, 8.64, 1.91], [13.15, 9.91, 11.08], [9.08, 0.26, 10.37], [14.25, 12.61, 13.22]], "Se": [[0.28, 11.39, 11.22], [5.57, 4.57, 5.72], [11.38, 11.23, 4.39], [3.86, 9.38, 2.34], [11.48, 11.34, 10.07], [12.69, 8.7, 2.01], [13.55, 4.88, 12.29], [1.48, 0.87, 5.59], [0.4, 6.41, 2.87], [3.21, 9.48, 12.15], [4.69, 0.33, 12.35], [1.99, 0.09, 2.09], [11.88, 3.62, 2.9], [9.78, 5.36, 0.25], [2.8, 5.94, 11.02], [13.75, 5.3, 14.73], [2.59, 4.37, 1.14], [1.22, 11.37, 0.05], [6.09, 0.04, 4.27], [7.33, 13.56, 10.95], [2.04, 12.2, 5.48], [4.9, 1.12, 5.93], [9.76, 7.84, 11.67], [5.2, 11.41, 5.83], [11.11, 2.44, 6.16], [11.69, 13.56, 4.55], [6.81, 5.27, 12.2], [7.48, 12.63, 14.4], [12.94, 10.14, 6.94], [7.48, 2.93, 8.61], [0.48, 7.86, 14.35], [7.85, 8.35, 9.01], [14.09, 3.32, 3.44], [8.33, 0.41, 4.88], [12.34, 11.32, 13.69], [1.29, 6.47, 6.69], [2.83, 4.56, 9.08], [13.73, 13.23, 7.42], [3.07, 0.52, 9.06], [7.76, 2.25, 10.81], [1.17, 10.01, 4.89], [3.86, 8.73, 8.27], [8.65, 3.15, 1.03], [3.14, 8.76, 4.48]], "Te": [[9.35, 9.35, 0.73], [12.94, 0.36, 0.83], [8.96, 5.18, 8.45], [11.11, 7.77, 13.91], [4.73, 11.8, 2.54], [1.39, 12.36, 7.92], [14.1, 6.99, 5.12], [1.47, 3.89, 6.2], [0.12, 1.36, 11.02], [5.58, 7.37, 9.63], [12.79, 14.27, 11.09], [3.04, 7.64, 13.91], [14.15, 8.79, 8.78], [10.67, 14.5, 2.39], [0.32, 6.63, 11.21], [5.9, 7.11, 5.74], [11.75, 3.63, 0.26], [3.73, 2.52, 10.53], [4.94, 11.13, 13.09], [4.59, 11.23, 8.35], [9.29, 5.16, 11.43], [3.12, 13.29, 13.49], [2.49, 3.44, 13.46], [1.0, 1.07, 13.67], [14.19, 1.02, 7.15], [7.15, 7.64, 0.71], [8.44, 13.57, 6.93], [5.42, 14.57, 8.19], [6.25, 7.7, 12.79], [10.57, 0.4, 12.58], [7.86, 0.46, 14.68], [13.34, 4.33, 9.08], [9.19, 4.13, 5.64], [10.52, 9.43, 7.38], [7.68, 10.96, 9.96], [7.97, 7.77, 4.05], [10.21, 7.14, 5.66], [11.41, 2.38, 8.68], [1.19, 12.4, 2.36], [5.37, 1.82, 14.27], [7.75, 11.18, 5.71], [12.09, 11.2, 1.74], [6.98, 3.81, 2.84], [14.51, 0.69, 3.43], [11.75, 6.68, 8.43], [9.69, 10.83, 11.84], [7.48, 11.9, 2.15], [5.06, 5.19, 1.35], [3.43, 4.15, 4.31]]}}, "density": {"method": "The volume that VASP's r²SCAN+rVV10 gave after the learned potential's quench.", "known_error": "It was about 4% under the measured density in 32 chalcogenide glasses and films.", "g_per_cm3": 5.2}, "thermal_conductivity": {"method": "Calculated by the harmonic theory of Allen and Feldman, in r²SCAN+rVV10 without spin, by our plane-wave PAW DFT code. That relaxed the cell's atoms again at its volume, to 0.003 eV/Å, and found its force constants by perturbation theory, at 300 eV and Γ. They were interpolated to 4×4×4 wavevectors, with the long-ranged forces of the Born charges. A mode's diffusivity sums its couplings to the others by the heat flux, and we gave that sum's delta function a Gaussian's standard deviation of 0.29 meV, which is four spacings of the lower half of the modes. The modes have Bose–Einstein statistics, and the structure is frozen at every temperature. Anharmonicity, the long free paths of sound waves, any electrons' heat and a film's interfaces are left out.", "known_error": "It usually reads low, and it failed its check on changes. For about 35 chalcogenide glasses and films at room temperature, it gave a median of about 0.75 of the measured value, and 0.6 to 1.15 for eight in ten. Most bulk selenides read about 0.7, as did Ge₂Sb₂Te₅, the best-measured film, while one laboratory's films and two Te-rich glasses mostly read high. It followed the changes among bulk Ge–Ga–Se glasses, but among like tellurides it did worse than assuming none. Other temperatures are unchecked, and many such glasses soften or crystallise below 600 K.", "at_300_k_w_per_m_k": 0.151, "along_x_y_and_z_at_300_k_w_per_m_k": [0.144, 0.159, 0.149], "by_temperature_w_per_m_k": {"100 K": 0.141, "150 K": 0.147, "200 K": 0.149, "250 K": 0.15, "300 K": 0.151, "400 K": 0.151, "500 K": 0.152, "600 K": 0.152}}, "dielectric_response": {"method": "Perturbation theory in r²SCAN+rVV10 by our DFT code, on one shifted k-point, with the ions' part from the harmonic modes at Γ. One soft mode can dominate that part in a cell.", "known_error": "These weren't checked against measurements, and defect levels in a quenched cell's gap can inflate them. In 99 chalcogenide cells the electronic constant was a median 6% above that of a method in VASP, and the static one 9%. In this cell, the program warned that the k-points may be too few for this response.", "electronic_dielectric_constant": 16.0, "static_dielectric_constant": 36.6, "mean_born_charges_e": {"As": 2.21, "Se": -0.84, "Te": 0.57}}, "notes_on_the_results": {"remarks": ["One melt gave no relaxation. The relaxation stalled."]}, "run_times": ["r²SCAN+rVV10 relaxation, perturbation theory with a field and Allen–Feldman sums in our DFT code (97 atoms): 1,244 s on 16 vCPUs (AMD EPYC)."]}